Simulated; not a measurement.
{"formula": "Ti4Sb2N", "space_group": "I4/mmm", "property": "a calculation that gave no result", "of": {"calculation": "the spins' linear response", "settings": {"transition": "Curie", "functional": "r2SCAN"}}, "method": {"name": "the spins' linear response, for the crystal as relaxed in r²SCAN", "program": "dft"}, "notes": ["The remaining notes are on the crystal's structure and ground state.", "r²SCAN can give a metal moments that are too large, or that the real one lacks, and can choose the wrong order."], "caution": "The crystal's structure or ground state is in some doubt; see the notes after the results.", "structure": {"cell": {"a": 4.15, "c": 14.021}, "sites": [["Ti", "4c", 0, 0.5, 0], ["Ti", "4e", 0, 0, 0.1493], ["Sb", "4e", 0, 0, 0.3532], ["N", "2a", 0, 0, 0]], "relaxed_in": "r²SCAN", "starting_structure": "a calculated one from the Alexandria database"}, "ground_state": {"method": "r²SCAN", "program": "dft", "energy_above_hull_meV_per_atom": 59, "magnetic_order": "ferrimagnetic", "kind_of_order_is_decided_in_this_method": false}, "notes_on_the_results": {"notes": ["The calculation in r²SCAN gave no ordering temperature. The response couldn't be completed, as happens where a moment dies on the finer mesh or the state is unstable, so there are no values.", "The remaining notes are on the crystal's structure and ground state.", "The magnetic order is undecided, since the runs disagree on how the lowest states rank."]}, "run_times": {"this_calculation": ["r²SCAN single point (14 atoms, 72 k-points, spin-polarised, light settings): 56 s on 4 vCPUs (Intel Xeon).", "r²SCAN single point with exchange couplings, stopped by an error (14 atoms, 540 k-points, spin-polarised): 14 min on 16 vCPUs (Intel Xeon).", "Together these used 3.9 vCPU-hours."]}}